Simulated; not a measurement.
{"formula": "Ca3BiO3Cl3", "space_group": "Pnma", "property": "band gap under pressure", "method": {"name": "r²SCAN, from cells of slightly less and more volume with the shape and atoms relaxed, at 0 K", "program": "dft", "known_error": "In our tests of r²SCAN on nine mostly stiff crystals without moments, the gap's dE/d ln V was on average 1.0 eV from the measured one and its dE/dP 7 meV per GPa, though a soft crystal's error per GPa can be many times that."}, "notes": ["The slopes leave out spin–orbit coupling, which can change them.", "The remaining notes are on the crystal's structure and ground state.", "With spin–orbit coupling a gap in r²SCAN is usually too narrow, so it needn't be nearer the real one than the gap without."], "caution": "Some of these results are doubtful; see the notes after them.", "structure": {"cell": {"a": 6.43, "b": 10.67, "c": 11.619}, "sites": [["Ca", "4c", 0.1445, 0.25, -0.0015], ["Ca", "8d", 0.1386, 0.0764, 0.6154], ["Bi", "4c", 0.111, 0.25, 0.3729], ["O", "4c", 0.2908, 0.25, 0.523], ["O", "8d", 0.0812, 0.6176, 0.5477], ["Cl", "4c", 0.345, 0.25, 0.7914], ["Cl", "8d", 0.0413, 0.5277, 0.8441]], "relaxed_in": "r²SCAN", "starting_structure": "a calculated one from the Materials Cloud three-dimensional crystals database, as copied in the data set Massive Atomic Diversity"}, "values": {"gap_slope_with_pressure_meV_per_GPa": null, "gap_slope_with_log_volume_eV": null, "least_direct_gap_slope_with_log_volume_eV": 3.76, "hydrostatic_bulk_modulus_GPa": 38.4}, "ground_state": {"method": "r²SCAN", "program": "dft", "energy_above_hull_meV_per_atom": 0, "band_gap_eV": 4.61, "band_gap_with_spin_orbit_eV": 4.36, "magnetic_order": "none"}, "notes_on_the_results": {"notes": ["With 2% less and more volume (steps of 0.02 in ln V), and the shape and atoms relaxed, the pressure changes by +0.78 and −0.76 GPa, which is a bulk modulus of 38.4 GPa. Each 1% of volume changes a by 0.27%, b by 0.05% and c by 0.68%.", "The r²SCAN gap changes by −72 meV when squeezed and by +54 meV when stretched. Those make no single slope, as the bottom of the conduction bands moves to another k-point when squeezed. The squeezed side alone gives a dE/d ln V of 3.59 eV and the stretched side 2.69, and neither counts as a result.", "The least direct gap changes by −78 meV when squeezed and by +72 meV when stretched, so its dE/d ln V is 3.76 eV and its dE/dP is −97.9 meV per GPa.", "The remaining notes are on the crystal's structure and ground state.", "The ground state's band edges weren't searched for again with spin–orbit coupling, so its gap with that may be too wide.", "Without spin–orbit coupling, a wide gap in r²SCAN of an oxide of Bi is typically within about 10% of the measured edge of absorption."]}, "run_times": {"this_property": ["r²SCAN relaxation in a fixed cell, 8 runs (40 atoms, 54 k-points): from 52 s (6 steps) to 91 s (3 steps) on 16 vCPUs, summing to 10 min.", "r²SCAN single point with band energies, 3 runs (40 atoms, 12 k-points, bands at 22 k-points): 31 to 42 s each on 16 vCPUs (Intel Xeon), summing to 1.9 min.", "Together these used 3.2 vCPU-hours."]}}